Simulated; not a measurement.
{"material": "amorphous Sr₀.₇Ti₀.₃O₁.₃ on Si", "family": "amorphous insulators on silicon, germanium and other cubic channels", "design": {"channel": "Si", "host": "Sr", "guest": "Ti", "share": 0.3, "nitrogen": 0}, "what": "one periodic stack of amorphous Sr₀.₇Ti₀.₃O₁.₃ and Si(001), with two interfaces", "formula": "Sr35Ti15O81Si88", "method": "A stack is periodic, with two abrupt interfaces on Si(001), and has no native oxide, interlayer, hydrogen or fixed charge. The insulator has just enough extra anions to take the electrons of the faces' cut bonds. The insulator was melted and quenched between the faces by the learned potential PET-MAD, with every mass set to 25 u, under restraints that keep the channel whole, its back bonds free of anions, the anions apart and the film unpolarised. Then r²SCAN relaxed it for up to about eight steps at one k-point, with the channel's inner planes held, and lined up the two sides by the potentials at their atoms. The insulator's edges are medians over 6 cells of the glass alone, which PET-MAD quenched and r²SCAN relaxed. They are from PBE0 with 1/ε∞ of exact exchange, in one snapshot of PET-MAD's zero-point and 300 K vibrations. The channel's edges are HSE06's at r²SCAN's lattice, with the valence edge raised as spin–orbit coupling raises r²SCAN's. The code is our DFT code, but for the channel's lattice and spin–orbit shift and the glass's ε∞, which are VASP's.", "check_against_measurements": {"summary": "This method failed its check, against internal photoemission from one group on 12 channels and photoemission from seven groups on silicon. Between channels, a change in the insulator's conduction edge over the channel's valence edge was 0.68 eV off (root mean square), where 0.5 was allowed and predicting no change gives 0.70. A change of insulator was 0.69 eV off for electrons, against 0.64, and 0.87 for holes, against 0.92. Without silica, both were about twice as far off as predicting no change. Against internal photoemission, the conduction edges of insulators other than silica lay 0.5 eV too low on silicon, on average, and 0.5 eV too high on germanium. Barriers for holes were 0.7 eV too high on average, and Al₂O₃'s and HfO₂'s on silicon 0.9 to 2.3 eV too high. Nine of the alloy channels weren't compared, SiGe among them. The channel's gap, which the barrier for electrons subtracts, is unchecked, as are the density, the permittivity and the bonds.", "properties": {}}, "caveats": ["The potential feels no long-range field, and it sets where the ions near the interface end up, and so the interface's dipole. Melting eight pairs again in r²SCAN moved their mean barriers by up to 0.7 eV, and the standard errors leave that out.", "A stack has a gap if r²SCAN gives it over 0.3 eV at its one k-point. The others are averaged in, and the mean is unsound if they are the majority.", "By our own rule, a cell is partly crystallised if its cations' strongest Bragg peak is over half a perfect crystal's. Glassy ones have 0.15 to 0.4 of it, and some lie between.", "The hybrid's gaps of these glasses can miss those of real films by about 2 eV either way. Silica's is 9.9 eV against a measured 8.9 (Afanas'ev and Stesmans, 2000)."], "this_stack": {"electron_barrier_ev": 1.02, "hole_barrier_ev": 3.317, "r2scan_gap_at_one_k_point_ev": 0.648}, "mean_of_all_stacks": {"electron_barrier_ev": 1.476, "hole_barrier_ev": 2.86, "percent_with_a_gap": 90.0}, "partly_crystallised": false, "strongest_bragg_peak_of_the_cations": 0.263, "mean_atom_of_the_channel_faces": {"bonds_to_insulator_anions": 2.0, "bonds_to_insulator_cations": 0.0, "bonds_along_the_face": 0.0, "share_with_under_four_bonds": 0.0}, "largest_force_left_ev_angstrom": 0.344, "quench_ps": 13.8, "structure_from_learned_potential": {"lattice_angstrom": [[10.88, 0.0, 0.0], [0.0, 10.88, 0.0], [0.0, 0.0, 34.572]], "sites_fractional": [["Si", 0.9857, 0.9873, 0.389], ["Si", 0.2681, 0.2577, 0.3957], ["Si", 0.9776, 0.476, 0.3912], ["Si", 0.2735, 0.7689, 0.3952], ["Si", 0.4851, 0.9787, 0.392], ["Si", 0.78, 0.2508, 0.398], ["Si", 0.475, 0.4754, 0.3984], ["Si", 0.7705, 0.7743, 0.3945], ["Si", 0.1266, 0.369, 0.3547], ["Si", 0.3754, 0.1221, 0.3546], ["Si", 0.1311, 0.8724, 0.3543], ["Si", 0.3761, 0.62, 0.3566], ["Si", 0.6266, 0.3674, 0.3607], ["Si", 0.8745, 0.1244, 0.351], ["Si", 0.6272, 0.8723, 0.3534], ["Si", 0.8705, 0.6241, 0.3556], ["Si", 0.0021, 0.2495, 0.3138], ["Si", 0.2499, 0.0006, 0.3146], ["Si", 0.0002, 0.7473, 0.3157], ["Si", 0.2489, 0.4998, 0.3157], ["Si", 0.503, 0.2503, 0.3167], ["Si", 0.7473, 0.9995, 0.3137], ["Si", 0.4989, 0.7461, 0.3155], ["Si", 0.7442, 0.4965, 0.3171], ["Si", 0.125, 0.125, 0.2754], ["Si", 0.375, 0.375, 0.2754], ["Si", 0.125, 0.625, 0.2754], ["Si", 0.375, 0.875, 0.2754], ["Si", 0.625, 0.125, 0.2754], ["Si", 0.875, 0.375, 0.2754], ["Si", 0.625, 0.625, 0.2754], ["Si", 0.875, 0.875, 0.2754], ["Si", 0.0, 0.0, 0.236], ["Si", 0.25, 0.25, 0.236], ["Si", 0.0, 0.5, 0.236], ["Si", 0.25, 0.75, 0.236], ["Si", 0.5, 0.0, 0.236], ["Si", 0.75, 0.25, 0.236], ["Si", 0.5, 0.5, 0.236], ["Si", 0.75, 0.75, 0.236], ["Si", 0.125, 0.375, 0.1967], ["Si", 0.375, 0.125, 0.1967], ["Si", 0.125, 0.875, 0.1967], ["Si", 0.375, 0.625, 0.1967], ["Si", 0.625, 0.375, 0.1967], ["Si", 0.875, 0.125, 0.1967], ["Si", 0.625, 0.875, 0.1967], ["Si", 0.875, 0.625, 0.1967], ["Si", 0.0, 0.25, 0.1573], ["Si", 0.25, 0.0, 0.1573], ["Si", 0.0, 0.75, 0.1573], ["Si", 0.25, 0.5, 0.1573], ["Si", 0.5, 0.25, 0.1573], ["Si", 0.75, 0.0, 0.1573], ["Si", 0.5, 0.75, 0.1573], ["Si", 0.75, 0.5, 0.1573], ["Si", 0.125, 0.125, 0.118], ["Si", 0.375, 0.375, 0.118], ["Si", 0.125, 0.625, 0.118], ["Si", 0.375, 0.875, 0.118], ["Si", 0.625, 0.125, 0.118], ["Si", 0.875, 0.375, 0.118], ["Si", 0.625, 0.625, 0.118], ["Si", 0.875, 0.875, 0.118], ["Si", 0.0027, 0.9989, 0.078], ["Si", 0.2536, 0.2484, 0.0776], ["Si", 0.0043, 0.5002, 0.0788], ["Si", 0.2503, 0.7537, 0.0792], ["Si", 0.5044, 0.9961, 0.078], ["Si", 0.7479, 0.2519, 0.0796], ["Si", 0.5026, 0.499, 0.0778], ["Si", 0.7522, 0.75, 0.0772], ["Si", 0.1347, 0.3811, 0.0387], ["Si", 0.3839, 0.1242, 0.0385], ["Si", 0.1351, 0.8821, 0.0375], ["Si", 0.3825, 0.6347, 0.041], ["Si", 0.6293, 0.376, 0.0377], ["Si", 0.8749, 0.1281, 0.0417], ["Si", 0.6324, 0.8765, 0.0361], ["Si", 0.8881, 0.6313, 0.039], ["Si", 0.9815, 0.2708, 0.0043], ["Si", 0.2808, 0.986, 0.9966], ["Si", 0.0367, 0.7362, 0.9986], ["Si", 0.2493, 0.5315, 0.0005], ["Si", 0.5287, 0.225, 0.9981], ["Si", 0.7433, 0.0243, 0.9986], ["Si", 0.4828, 0.7716, 0.9981], ["Si", 0.78, 0.4869, 0.0022], ["O", 0.8885, 0.8805, 0.8831], ["O", 0.2803, 0.5196, 0.853], ["O", 0.8088, 0.3136, 0.72], ["Sr", 0.2245, 0.7216, 0.7164], ["Ti", 0.1007, 0.9805, 0.7427], ["Sr", 0.7458, 0.5294, 0.8369], ["Sr", 0.242, 0.2803, 0.951], ["O", 0.0414, 0.4432, 0.621], ["O", 0.3584, 0.6183, 0.5999], ["Ti", 0.5124, 0.0269, 0.4875], ["Ti", 0.5787, 0.0662, 0.7947], ["Sr", 0.4029, 0.0485, 0.901], ["O", 0.9058, 0.6147, 0.8878], ["Sr", 0.0992, 0.6337, 0.4824], ["O", 0.2459, 0.2353, 0.5852], ["O", 0.6809, 0.0357, 0.5914], ["O", 0.5681, 0.4543, 0.8008], ["Sr", 0.4926, 0.2225, 0.5717], ["Sr", 0.3649, 0.3611, 0.4816], ["O", 0.8644, 0.5946, 0.6426], ["O", 0.5335, 0.0318, 0.675], ["O", 0.9726, 0.0548, 0.7186], ["O", 0.3538, 0.7744, 0.774], ["O", 0.0294, 0.2132, 0.9646], ["O", 0.6872, 0.3709, 0.8874], ["Sr", 0.0078, 0.2483, 0.6788], ["O", 0.7193, 0.2875, 0.5867], ["O", 0.7354, 0.5435, 0.962], ["O", 0.5243, 0.1808, 0.7599], ["O", 0.3136, 0.4937, 0.9604], ["O", 0.5638, 0.5291, 0.6218], ["O", 0.0014, 0.7886, 0.9569], ["Sr", 0.2039, 0.4601, 0.5716], ["O", 0.6505, 0.9587, 0.5063], ["Sr", 0.5925, 0.3884, 0.7375], ["Sr", 0.0304, 0.2998, 0.4614], ["O", 0.2413, 0.0441, 0.9551], ["O", 0.1512, 0.3231, 0.8183], ["Ti", 0.021, 0.5686, 0.6577], ["Ti", 0.8072, 0.1528, 0.596], ["O", 0.9106, 0.4328, 0.7879], ["O", 0.9629, 0.1761, 0.5713], ["Sr", 0.3486, 0.837, 0.5676], ["Sr", 0.4718, 0.8809, 0.7264], ["O", 0.1618, 0.98, 0.5568], ["Sr", 0.316, 0.1124, 0.6639], ["O", 0.6451, 0.943, 0.7657], ["O", 0.8814, 0.8791, 0.4], ["O", 0.0183, 0.487, 0.7078], ["Sr", 0.1036, 0.5483, 0.7992], ["Ti", 0.4951, 0.564, 0.5734], ["Sr", 0.433, 0.6148, 0.8134], ["O", 0.4336, 0.4238, 0.687], ["O", 0.0215, 0.0456, 0.4305], ["O", 0.0589, 0.8229, 0.7523], ["O", 0.5221, 0.7106, 0.9564], ["Ti", 0.8726, 0.4563, 0.7372], ["O", 0.9391, 0.1684, 0.8821], ["O", 0.4672, 0.1734, 0.506], ["O", 0.1588, 0.4257, 0.5044], ["Sr", 0.5214, 0.7289, 0.4676], ["Ti", 0.0489, 0.8495, 0.5483], ["O", 0.4368, 0.4314, 0.5493], ["O", 0.7694, 0.8689, 0.6874], ["Sr", 0.2514, 0.884, 0.8215], ["O", 0.4693, 0.2659, 0.9578], ["O", 0.1459, 0.7143, 0.5498], ["O", 0.138, 0.6272, 0.9876], ["Sr", 0.753, 0.0576, 0.8875], ["O", 0.5371, 0.0261, 0.4335], ["Sr", 0.2946, 0.1984, 0.778], ["O", 0.5519, 0.6777, 0.5394], ["Ti", 0.5618, 0.9734, 0.6262], ["Sr", 0.8469, 0.4593, 0.591], ["Sr", 0.7886, 0.7537, 0.9363], ["O", 0.8072, 0.9787, 0.9595], ["O", 0.2226, 0.2667, 0.7094], ["O", 0.3469, 0.8188, 0.8881], ["O", 0.0307, 0.5096, 0.4328], ["O", 0.6985, 0.1364, 0.8233], ["O", 0.3824, 0.8783, 0.9856], ["Sr", 0.9575, 0.2025, 0.8151], ["Sr", 0.7119, 0.8333, 0.5593], ["O", 0.3383, 0.2611, 0.882], ["Ti", 0.2733, 0.4251, 0.7068], ["O", 0.3825, 0.8733, 0.4058], ["O", 0.1294, 0.0556, 0.7894], ["O", 0.756, 0.5736, 0.731], ["O", 0.0018, 0.8585, 0.4984], ["Sr", 0.683, 0.6833, 0.6666], ["O", 0.4964, 0.5259, 0.4416], ["O", 0.3957, 0.912, 0.4984], ["O", 0.7755, 0.1848, 0.4391], ["O", 0.1063, 0.7328, 0.8474], ["O", 0.8823, 0.3628, 0.4032], ["O", 0.2498, 0.9715, 0.716], ["O", 0.371, 0.3655, 0.4064], ["O", 0.5838, 0.9123, 0.9039], ["O", 0.8807, 0.3776, 0.9903], ["Sr", 0.8225, 0.9743, 0.4626], ["O", 0.2249, 0.7434, 0.4384], ["O", 0.4469, 0.6888, 0.6826], ["O", 0.636, 0.1246, 0.9868], ["O", 0.4362, 0.0541, 0.8252], ["O", 0.2414, 0.5346, 0.6668], ["O", 0.227, 0.2103, 0.4384], ["O", 0.5717, 0.8142, 0.615], ["Sr", 0.8982, 0.3659, 0.9147], ["Ti", 0.4981, 0.7732, 0.904], ["Sr", 0.9567, 0.9065, 0.6514], ["Sr", 0.5457, 0.4728, 0.9326], ["Sr", 0.5426, 0.2949, 0.8449], ["Ti", 0.1243, 0.1251, 0.5853], ["O", 0.7179, 0.7589, 0.4376], ["Sr", 0.0163, 0.0136, 0.9307], ["Ti", 0.4115, 0.5653, 0.6523], ["O", 0.8424, 0.14, 0.6455], ["O", 0.273, 0.5021, 0.752], ["Ti", 0.2212, 0.3686, 0.8638], ["O", 0.4212, 0.0237, 0.604], ["O", 0.8609, 0.7067, 0.8133], ["O", 0.0786, 0.7218, 0.6614], ["O", 0.1127, 0.0824, 0.6351], ["Sr", 0.736, 0.0812, 0.7073], ["Sr", 0.171, 0.6325, 0.9091], ["O", 0.9204, 0.854, 0.5813], ["Sr", 0.1991, 0.9652, 0.4644], ["Sr", 0.8288, 0.7993, 0.7521], ["O", 0.5637, 0.6499, 0.8762], ["O", 0.12, 0.4062, 0.9033], ["Ti", 0.9414, 0.7456, 0.8566]]}, "structure_after_r2scan": {"lattice_angstrom": [[10.88, 0.0, 0.0], [0.0, 10.88, 0.0], [0.0, 0.0, 34.572]], "sites_fractional": [["Si", 0.9747, 0.988, 0.3898], ["Si", 0.258, 0.258, 0.3932], ["Si", 0.975, 0.4751, 0.388], ["Si", 0.2673, 0.7685, 0.3944], ["Si", 0.4806, 0.9786, 0.3917], ["Si", 0.7718, 0.2543, 0.3957], ["Si", 0.4656, 0.4742, 0.3973], ["Si", 0.7603, 0.7751, 0.3942], ["Si", 0.1216, 0.369, 0.3521], ["Si", 0.3716, 0.1223, 0.3544], ["Si", 0.1244, 0.8751, 0.3553], ["Si", 0.3707, 0.6207, 0.356], ["Si", 0.6199, 0.3702, 0.3602], ["Si", 0.8694, 0.1246, 0.3506], ["Si", 0.6225, 0.8745, 0.3526], ["Si", 0.8652, 0.6263, 0.3555], ["Si", 0.9989, 0.2464, 0.3128], ["Si", 0.2475, 0.9986, 0.3146], ["Si", 0.9977, 0.7475, 0.3159], ["Si", 0.2478, 0.4987, 0.3147], ["Si", 0.5008, 0.2495, 0.3162], ["Si", 0.7459, 0.9983, 0.3131], ["Si", 0.4966, 0.7455, 0.3151], ["Si", 0.7423, 0.4962, 0.3166], ["Si", 0.125, 0.125, 0.2754], ["Si", 0.375, 0.375, 0.2754], ["Si", 0.125, 0.625, 0.2754], ["Si", 0.375, 0.875, 0.2754], ["Si", 0.625, 0.125, 0.2754], ["Si", 0.875, 0.375, 0.2754], ["Si", 0.625, 0.625, 0.2754], ["Si", 0.875, 0.875, 0.2754], ["Si", 0.0, 0.0, 0.236], ["Si", 0.25, 0.25, 0.236], ["Si", 0.0, 0.5, 0.236], ["Si", 0.25, 0.75, 0.236], ["Si", 0.5, 0.0, 0.236], ["Si", 0.75, 0.25, 0.236], ["Si", 0.5, 0.5, 0.236], ["Si", 0.75, 0.75, 0.236], ["Si", 0.125, 0.375, 0.1967], ["Si", 0.375, 0.125, 0.1967], ["Si", 0.125, 0.875, 0.1967], ["Si", 0.375, 0.625, 0.1967], ["Si", 0.625, 0.375, 0.1967], ["Si", 0.875, 0.125, 0.1967], ["Si", 0.625, 0.875, 0.1967], ["Si", 0.875, 0.625, 0.1967], ["Si", 0.0, 0.25, 0.1573], ["Si", 0.25, 0.0, 0.1573], ["Si", 0.0, 0.75, 0.1573], ["Si", 0.25, 0.5, 0.1573], ["Si", 0.5, 0.25, 0.1573], ["Si", 0.75, 0.0, 0.1573], ["Si", 0.5, 0.75, 0.1573], ["Si", 0.75, 0.5, 0.1573], ["Si", 0.125, 0.125, 0.118], ["Si", 0.375, 0.375, 0.118], ["Si", 0.125, 0.625, 0.118], ["Si", 0.375, 0.875, 0.118], ["Si", 0.625, 0.125, 0.118], ["Si", 0.875, 0.375, 0.118], ["Si", 0.625, 0.625, 0.118], ["Si", 0.875, 0.875, 0.118], ["Si", 0.0017, 0.9989, 0.0781], ["Si", 0.2522, 0.2489, 0.0775], ["Si", 0.0038, 0.5002, 0.0787], ["Si", 0.2485, 0.7539, 0.0792], ["Si", 0.5004, 0.9982, 0.0783], ["Si", 0.7474, 0.2511, 0.0797], ["Si", 0.5013, 0.4991, 0.0782], ["Si", 0.7514, 0.7501, 0.0778], ["Si", 0.1319, 0.3788, 0.0382], ["Si", 0.3774, 0.1224, 0.0378], ["Si", 0.1312, 0.8806, 0.0371], ["Si", 0.3769, 0.6308, 0.0412], ["Si", 0.6254, 0.3738, 0.0385], ["Si", 0.8716, 0.1249, 0.0416], ["Si", 0.628, 0.8764, 0.0378], ["Si", 0.8837, 0.63, 0.0392], ["Si", 0.9784, 0.267, 0.0044], ["Si", 0.2757, 0.9819, 0.9953], ["Si", 0.031, 0.7339, 0.9989], ["Si", 0.2428, 0.5298, 0.9998], ["Si", 0.5232, 0.2249, 0.9988], ["Si", 0.734, 0.0236, 0.9997], ["Si", 0.4783, 0.7714, 0.0008], ["Si", 0.7771, 0.4824, 0.0035], ["O", 0.8696, 0.8789, 0.8849], ["O", 0.2551, 0.5027, 0.8521], ["O", 0.7557, 0.3146, 0.724], ["Sr", 0.1712, 0.7033, 0.7144], ["Ti", 0.0463, 0.9762, 0.7365], ["Sr", 0.7145, 0.5331, 0.8386], ["Sr", 0.237, 0.2731, 0.9522], ["O", 0.9773, 0.4421, 0.6185], ["O", 0.3159, 0.6117, 0.5989], ["Ti", 0.4921, 0.027, 0.4877], ["Ti", 0.5191, 0.0668, 0.7951], ["Sr", 0.3598, 0.0246, 0.8903], ["O", 0.8753, 0.6122, 0.8877], ["Sr", 0.0831, 0.6311, 0.4793], ["O", 0.1901, 0.2263, 0.5884], ["O", 0.6608, 0.0085, 0.6], ["O", 0.5288, 0.4744, 0.805], ["Sr", 0.4315, 0.2153, 0.5696], ["Sr", 0.3362, 0.3642, 0.479], ["O", 0.8092, 0.6048, 0.6428], ["O", 0.4768, 0.0126, 0.6755], ["O", 0.9205, 0.0447, 0.7095], ["O", 0.2949, 0.7468, 0.7727], ["O", 0.0232, 0.2081, 0.9643], ["O", 0.664, 0.375, 0.8871], ["Sr", 0.9609, 0.245, 0.6757], ["O", 0.6557, 0.2642, 0.5736], ["O", 0.7332, 0.5348, 0.9623], ["O", 0.474, 0.2003, 0.7661], ["O", 0.3038, 0.4932, 0.9588], ["O", 0.5268, 0.5186, 0.619], ["O", 0.9928, 0.7843, 0.9568], ["Sr", 0.1531, 0.4541, 0.5713], ["O", 0.6312, 0.973, 0.5102], ["Sr", 0.5392, 0.4037, 0.742], ["Sr", 0.0092, 0.2918, 0.4578], ["O", 0.2331, 0.0342, 0.953], ["O", 0.1109, 0.3145, 0.8199], ["Ti", 0.9646, 0.5646, 0.6554], ["Ti", 0.7555, 0.15, 0.5923], ["O", 0.8771, 0.4372, 0.7881], ["O", 0.9114, 0.1585, 0.5686], ["Sr", 0.317, 0.8296, 0.5642], ["Sr", 0.4146, 0.8719, 0.7293], ["O", 0.124, 0.979, 0.5524], ["Sr", 0.261, 0.0883, 0.659], ["O", 0.5942, 0.9555, 0.7632], ["O", 0.871, 0.8797, 0.4007], ["O", 0.9639, 0.4811, 0.7047], ["Sr", 0.0829, 0.5345, 0.7999], ["Ti", 0.4499, 0.5566, 0.5717], ["Sr", 0.4012, 0.6376, 0.824], ["O", 0.3975, 0.4126, 0.6835], ["O", 0.0045, 0.0487, 0.4317], ["O", 0.0076, 0.8208, 0.7496], ["O", 0.5237, 0.7089, 0.9598], ["Ti", 0.8269, 0.4563, 0.7383], ["O", 0.9067, 0.1659, 0.8824], ["O", 0.4259, 0.169, 0.5036], ["O", 0.1286, 0.4203, 0.5039], ["Sr", 0.4951, 0.7267, 0.4633], ["Ti", 0.017, 0.8421, 0.5442], ["O", 0.3861, 0.4245, 0.5491], ["O", 0.7165, 0.8674, 0.6862], ["Sr", 0.1819, 0.8766, 0.8121], ["O", 0.4629, 0.2733, 0.9594], ["O", 0.1204, 0.713, 0.5469], ["O", 0.1308, 0.6245, 0.9869], ["Sr", 0.7217, 0.0535, 0.8925], ["O", 0.5309, 0.0202, 0.4345], ["Sr", 0.2427, 0.199, 0.7749], ["O", 0.5077, 0.6699, 0.5379], ["Ti", 0.5195, 0.9575, 0.6274], ["Sr", 0.7612, 0.4365, 0.6017], ["Sr", 0.7766, 0.7465, 0.9399], ["O", 0.7923, 0.9725, 0.9601], ["O", 0.1783, 0.2468, 0.7027], ["O", 0.3234, 0.7892, 0.888], ["O", 0.0313, 0.5034, 0.4297], ["O", 0.6161, 0.1219, 0.8335], ["O", 0.3794, 0.8752, 0.985], ["Sr", 0.9189, 0.2063, 0.8166], ["Sr", 0.6721, 0.8227, 0.5586], ["O", 0.3037, 0.244, 0.8813], ["Ti", 0.236, 0.403, 0.7016], ["O", 0.3788, 0.8709, 0.4044], ["O", 0.0698, 0.0579, 0.7824], ["O", 0.7108, 0.576, 0.7331], ["O", 0.979, 0.8499, 0.494], ["Sr", 0.6283, 0.6806, 0.6695], ["O", 0.4846, 0.5215, 0.4411], ["O", 0.3794, 0.9075, 0.4977], ["O", 0.7678, 0.1928, 0.4378], ["O", 0.0724, 0.7192, 0.8452], ["O", 0.8762, 0.3649, 0.4003], ["O", 0.1991, 0.9537, 0.713], ["O", 0.3604, 0.3652, 0.4046], ["O", 0.5468, 0.9116, 0.9024], ["O", 0.878, 0.3743, 0.9909], ["Sr", 0.7974, 0.9788, 0.462], ["O", 0.2249, 0.7408, 0.4386], ["O", 0.3947, 0.6778, 0.6823], ["O", 0.6297, 0.1247, 0.986], ["O", 0.3648, 0.0227, 0.8141], ["O", 0.1985, 0.5157, 0.6629], ["O", 0.2119, 0.2106, 0.4355], ["O", 0.5212, 0.8001, 0.6141], ["Sr", 0.8737, 0.3646, 0.9161], ["Ti", 0.4759, 0.7665, 0.9086], ["Sr", 0.9019, 0.8839, 0.6471], ["Sr", 0.5371, 0.4741, 0.9372], ["Sr", 0.5039, 0.3102, 0.8482], ["Ti", 0.0709, 0.1132, 0.5833], ["O", 0.7005, 0.7613, 0.4367], ["Sr", 0.9983, 0.0104, 0.9319], ["Ti", 0.3666, 0.5558, 0.6503], ["O", 0.777, 0.1983, 0.6411], ["O", 0.2302, 0.467, 0.7481], ["Ti", 0.1887, 0.3566, 0.8651], ["O", 0.3877, 0.0148, 0.601], ["O", 0.8115, 0.7219, 0.8158], ["O", 0.0357, 0.7124, 0.6584], ["O", 0.0519, 0.0612, 0.6318], ["Sr", 0.683, 0.0825, 0.7038], ["Sr", 0.1466, 0.6284, 0.9092], ["O", 0.8848, 0.8362, 0.5758], ["Sr", 0.1814, 0.9654, 0.4638], ["Sr", 0.7777, 0.8009, 0.7531], ["O", 0.5473, 0.6488, 0.8808], ["O", 0.0957, 0.4024, 0.9049], ["Ti", 0.9086, 0.7433, 0.857]]}, "definitions": "The barrier for holes is the channel's valence edge less the insulator's, and that for electrons is the insulator's conduction edge less the channel's. By our own rule, the glass's valence edge passes over one filled level for every 20 anions, which in oxides usually puts it 0.2 to 0.7 eV under the highest, and with nitrogen can put it further. Its conduction edge passes over up to as many empty levels that are spread over fewer than ten atoms.", "run_times": ["r²SCAN and HSE06 on the channel's crystal in our DFT code (8 atoms): 26 s on 16 vCPUs (Intel Xeon).", "melt, quench and vibrations of the glass with PET-MAD, 6 runs (101 atoms): 1,499 to 1,997 s each on 4 vCPUs (AMD EPYC).", "r²SCAN relaxation of the glass in our DFT code, 6 runs (101 atoms): 167 to 757 s each on 16 vCPUs (AMD EPYC, Intel Xeon).", "levels of the glass in our DFT code, once with HSE06 and twice with dielectric-dependent PBE0, 6 runs (101 atoms): 287 to 1,269 s each on 16 vCPUs (AMD EPYC, Intel Xeon).", "melt and quench of the insulator on the channel with PET-MAD, 10 runs (219 atoms): 467 to 1,057 s each on 16 vCPUs (AMD EPYC, Intel Xeon).", "r²SCAN relaxation of the stack in our DFT code, 10 runs (219 atoms): 184 to 561 s each on 16 vCPUs (AMD EPYC, Intel Xeon)."]}